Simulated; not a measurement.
{"formula": "Li3CuB3O7", "space_group": "P-1", "property": "refractive index and optical absorption", "method": {"name": "r²SCAN by independent particles, moved to HSE06's gap, without excitons, local fields, phonons or spin–orbit coupling", "program": "dft", "known_error": "We have no test on magnets, and in our tests on 54 other crystals with direct gaps over 1.2 eV, it missed the refractive index measured below the gap by 3% on average."}, "notes": ["The onsets share the error of HSE06's gap. In our tests on nine magnetic oxides of copper, HSE06's gap was always wider than the measured one, by 1.4 eV on average.", "The remaining notes are on the crystal's structure and ground state.", "r²SCAN can choose the wrong magnetic order, or give one to a crystal that really has none."], "caution": "Some of these results are doubtful; see the notes after them.", "values": {"refractive_index_at_long_wavelengths": 1.62, "electronic_permittivity": 2.61, "refractive_index_at_589_nm": 1.63, "refractive_index_at_589_nm_by_polarisation": {"at 27° from a": 1.52, "at 22° from b": 1.68, "at 19° from c": 1.69}, "birefringence_at_long_wavelengths": 0.157, "birefringence_at_589_nm": 0.168, "abbe_number": 48, "onset_of_direct_absorption_at_1_per_μm_eV": 4.54, "onset_above_band_gap_eV": 0.02, "onset_of_direct_absorption_at_10_per_μm_eV": 4.54, "direct_absorption_at_589_nm_per_μm": 0, "efficiency_of_an_ideal_solar_cell_0.5_μm_thick_by_direct_absorption_percent": 0.0}, "structure": {"cell": {"a": 3.288, "b": 8.783, "c": 9.443, "alpha": 84.36, "beta": 88.37, "gamma": 85.82}, "sites": [["Li", "2i", 0.0158, 0.0901, 0.1377], ["Li", "2i", 0.0262, 0.7474, 0.457], ["Li", "2i", 0.4854, 0.9732, 0.3674], ["Cu", "2i", 0.4045, 0.3383, 0.0369], ["B", "2i", 0.0623, 0.2085, 0.8028], ["B", "2i", 0.2323, 0.4861, 0.7513], ["B", "2i", 0.4402, 0.7476, 0.6641], ["O", "2i", 0.0215, 0.9077, 0.2724], ["O", "2i", 0.0927, 0.3514, 0.7147], ["O", "2i", 0.1159, 0.1946, 0.9457], ["O", "2i", 0.2565, 0.608, 0.6485], ["O", "2i", 0.3446, 0.4983, 0.8851], ["O", "2i", 0.4859, 0.202, 0.2069], ["O", "2i", 0.4911, 0.167, 0.4592]], "relaxed_in": "r²SCAN", "starting_structure": "a calculated one from the Materials Project"}, "ground_state": {"method": "r²SCAN", "program": "dft", "energy_above_hull_meV_per_atom": 30, "magnetic_order": "antiferromagnetic"}, "notes_on_the_results": {"notes": ["Every transition is moved up by 2.45 eV, which makes the least direct gap 4.54 eV, as in HSE06. The band gap in HSE06 is 4.52 eV, and without phonons nothing is absorbed between the two.", "The transition across r²SCAN's least direct gap is weak: its Kane energy 2|p|²/m is 0.09 eV, as a mean over polarisations. Several states lie at each end, and the Kane energy is summed over those at one end. No transition at that point up to 3.0 eV higher has a mean Kane energy of 1 eV. But absorption is strong just above that gap, so the transition across the least direct gap doesn't describe the edge.", "Some polarisation reaches 1 per μm at 4.54 eV, and each has done so by 5.44 eV. But they don't all reach it at once until 8.14 eV.", "Up to 12 eV, the mean ε₂, smoothed by 0.1 eV, has 6 peaks, of which the lowest in energy and the most prominent are 0.73 at 5.8 eV, 0.99 at 6.9 eV, 0.71 at 7.7 eV and 3.7 at 11.0 eV.", "The shift exceeds the gap that it corrects, so the strength of the absorption near the edge is uncertain. Where that absorption is strong, the index is uncertain too, even at long wavelengths. In a magnet one shift for all transitions is crude, and those within an ion's own shell, which colour many such crystals, are missing. Local fields, which are strong in a molecule or a molecular ion, would lower the index most along its bonds, and can halve the birefringence.", "The remaining notes are on the crystal's structure and ground state.", "Without a U, the gap in r²SCAN of a compound with moments on an open d shell can be several times too narrow."]}, "run_times": {"this_property": ["HSE06 single point with band energies (56 atoms, 18 k-points, bands at 9 k-points, spin-polarised): 98 s on 32 vCPUs (AMD EPYC).", "r²SCAN single point with independent-particle optics, 2 runs (56 atoms, 80 k-points, spin-polarised): 83 s (1 k-point for the optics, 72 empty bands) and 70 min (133 empty bands, k·p interpolation between the k-points) on 16 vCPUs (AMD EPYC).", "Together these used 20 vCPU-hours."]}}